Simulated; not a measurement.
{"formula": "Ni2GaSi3", "space_group": "C222_1", "property": "electric field gradients and quadrupole couplings", "method": {"name": "r²SCAN", "program": "our DFT code", "known_error": "In our tests on 74 crystals, 83 quadrupole couplings of various elements lay typically 10% from the measured ones, and within 25% four times in five, though small ones can be far off."}, "notes": ["The gradients are for atoms at rest. Vzz is the tensor's principal value of largest size. A coupling is the size of eQVzz/h, for the isotope's tabulated quadrupole moment Q (Stone, IAEA, INDC(NDS)-0833, 2021). A site's number counts its element's sites in the structure's order."], "caution": "Some of these results are doubtful; see the notes after them.", "values": {"sites": {"Ni1": {"Vzz_1e21_V_per_m2": -1.87, "asymmetry": 0.61, "isotope": "61Ni", "quadrupole_coupling_size_MHz": 7.33, "highest_NQR_line_MHz": 3.88}, "Ni2": {"Vzz_1e21_V_per_m2": 2.17, "asymmetry": 0.72, "isotope": "61Ni", "quadrupole_coupling_size_MHz": 8.52, "highest_NQR_line_MHz": 4.62}, "Ga": {"Vzz_1e21_V_per_m2": -1.72, "asymmetry": 0.02, "Vzz_axis": "at 57° to its shortest bond (to Ni)", "isotope": "69Ga", "quadrupole_coupling_size_MHz": 7.1, "highest_NQR_line_MHz": 3.55}, "Si1": {"Vzz_1e21_V_per_m2": 0.43, "asymmetry": 0.36}, "Si2": {"Vzz_1e21_V_per_m2": 2.34, "asymmetry": 0.05}}}, "structure": {"cell": {"a": 5.472, "b": 10.427, "c": 5.468}, "sites": [["Ni", "4b", 0, 0.1343, 0.25], ["Ni", "4b", 0, 0.3647, 0.25], ["Ga", "4a", 0.2552, 0, 0], ["Si", "4a", 0.7568, 0, 0], ["Si", "8c", 0.155, 0.2485, 0.594]], "relaxed_in": "r²SCAN", "starting_structure": "a calculated one, made by putting other elements into a structure from the Materials Project or the Crystallography Open Database and relaxing it with the learned potential PET-OMat"}, "ground_state": {"method": "r²SCAN", "program": "our DFT code", "energy_above_hull_meV_per_atom": 59, "magnetic_order": "none"}, "notes_on_the_results": {"notes": ["Among the atoms of Ga, Vzz lies along 2 different directions.", "By Löwdin's projections, Ga's p orbital along the axis of Vzz holds 0.80 electrons, and the two across it 0.75 each on average. These counts move charge from anions to cations, so they compare only between sites with like neighbours, and to about 0.03 electron. In our tests an imbalance of under 0.2 electron followed the gradient poorly.", "The gradient at Ni1 and Ni2 is less sure than the known error says. In our repeats of gradients over 0.3 × 10²¹ V/m² that passed our other checks, our DFT code's and VASP's sizes differed by over a quarter at 17 of 48 sites of Ni and 12 of 44 of Ir, against 4% of all others.", "At Ni1, Ni2, Si1 and Si2, a coarser mesh of k-points may change the gradient by up to a quarter, or by 0.04 × 10²¹ V/m² where it is small.", "The remaining notes are on the crystal's structure and ground state.", "The crystal lies 59 meV per atom above another structure of this formula, one from our own calculations in space group P-4m2."]}, "run_times": {"this_property": ["Our DFT code, r²SCAN single point with electric field gradients, 2 runs (12 atoms): 15 s (640 k-points) and 24 s (1,152 k-points) on 16 vCPUs (AMD EPYC).", "Our DFT code, r²SCAN single point (12 atoms, 640 k-points): 22 s on 16 vCPUs (AMD EPYC).", "Together these used 16 vCPU-minutes."]}}